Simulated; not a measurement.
{"formula": "SeO2", "space_group": "Pmc2_1", "property": "Bader charges", "method": {"name": "r²SCAN+rVV10, with Bader's analysis of the density", "program": "our DFT code", "known_error": "In our tests on over 100 crystals, our DFT code's and VASP's mean charges of an element differed by 0.01 e in the median, and by about 0.3 e at most, in perchlorates, where our DFT code's match a calculation with all the electrons."}, "notes": ["Sites are numbered by element in the order of the structure's list, and are given only where an element's atoms differ by 0.05 e or more.", "A Bader charge is not an oxidation state: in a salt it's usually smaller, and in an alloy it also counts how the atoms share the space.", "Our own script averages the atoms' charges, and gives any maximum of the density on a bond between two like atoms of a non-metal or metalloid to those atoms.", "The remaining notes are on the crystal's structure and ground state.", "The gap in r²SCAN+rVV10 is typically 20 to 30% too narrow, by our tests."], "values": {"mean_charges_e": {"Se": 2.1, "O": -1.05}, "charges_of_unlike_sites_e": {"O1": -1.08, "O2": -1.08, "O3": -1.02}, "mean_basin_volumes_Å3": {"Se": 14.0, "O": 13.9}}, "structure": {"cell": {"a": 5.082, "b": 4.488, "c": 7.329}, "sites": [["Se", "2a", 0, 0.1265, 0], ["Se", "2b", 0.5, 0.2542, 0.3788], ["O", "2a", 0, 0.268, 0.205], ["O", "2b", 0.5, 0.3907, 0.9222], ["O", "4c", 0.2506, 0.1493, 0.5427]], "relaxed_in": "r²SCAN+rVV10", "starting_structure": "a calculated one from the Materials Project"}, "ground_state": {"method": "r²SCAN+rVV10", "program": "our DFT code", "energy_above_hull_meV_per_atom": 0, "magnetic_order": "none"}, "run_times": {"this_property": ["Our DFT code, r²SCAN+rVV10 single point with Bader charges (12 atoms, 240 k-points): 28 s on 4 vCPUs (AMD EPYC)."]}}